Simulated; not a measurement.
{"formula": "Pb2Sb2S5", "space_group": "Pnma", "property": "Mössbauer parameters", "of": {"nucleus": "121Sb"}, "method": {"name": "r²SCAN+rVV10", "program": "dft", "known_error": "In our tests its isomer shifts missed 16 measured ones by 0.5 mm/s on average, and its quadrupole couplings missed 83 measured ones of various elements, three of them Sb's, by 10% in the median."}, "notes": ["The parameters are for atoms at rest. Velocities are for the γ ray of 37.13 keV. The coupling is eQVzz, for the ground level's tabulated quadrupole moment Q of −543 mb (Stone, IAEA, INDC(NDS)-0833, 2021). A site's number counts its element's sites in the structure's order.", "The isomer shift is against InSb, from the density at the nucleus by a straight line that is fitted to the measured shifts of 16 sites. In our tests that line put InSb itself at +0.47 mm/s, and not at zero. How well it ranks similar crystals hasn't been tested.", "Spin–orbit coupling is left out, which can move the gradients at and beside Pb and Sb. In our tests it moved some heavy elements' by next to nothing, and Bi's in Bi₂Se₃ by over half.", "The remaining notes are on the crystal's structure and ground state.", "With spin–orbit coupling a gap in r²SCAN+rVV10 is usually too narrow, so it needn't be nearer the real one than the gap without."], "caution": "The crystal's structure or ground state is in some doubt; see the notes after the results.", "structure": {"cell": {"a": 19.929, "b": 3.984, "c": 11.377}, "sites": [["Pb", "4c", 0.0958, 0.25, -0.0055], ["Pb", "4c", 0.2082, 0.25, 0.327], ["Sb", "4c", 0.3687, 0.25, 0.1158], ["Sb", "4c", 0.4718, 0.25, 0.7939], ["S", "4c", 0.0778, 0.25, 0.4281], ["S", "4c", 0.1691, 0.25, 0.744], ["S", "4c", 0.2659, 0.25, 0.0039], ["S", "4c", 0.3686, 0.25, 0.6801], ["S", "4c", 0.4807, 0.25, 0.3639]], "relaxed_in": "r²SCAN+rVV10", "starting_structure": "a calculated one from the Materials Project"}, "values": {"sites": {"Sb1": {"isomer_shift_mm_per_s": -5.06, "quadrupole_coupling_mm_per_s": 11.29, "Vzz_1e21_V_per_m2": -25.8, "asymmetry": 0.01, "Vzz_axis": "at 25° to its shortest bond (to S)"}, "Sb2": {"isomer_shift_mm_per_s": -5.86, "quadrupole_coupling_mm_per_s": 10.57, "Vzz_1e21_V_per_m2": -24.1, "asymmetry": 0.02, "Vzz_axis": "towards a neighbouring S"}}, "mean_isomer_shift_mm_per_s": -5.46}, "ground_state": {"method": "r²SCAN+rVV10", "program": "dft", "energy_above_hull_meV_per_atom": 8, "magnetic_order": "none"}, "notes_on_the_results": {"notes": ["By Löwdin's projections, Sb1's valence shell holds 1.82 s and 2.43 p electrons, of which the p orbital along the axis of Vzz holds 0.93 electrons, and the two across it 0.75 each on average; Sb2's valence shell holds 1.85 s and 2.39 p electrons, of which the p orbital along the axis of Vzz holds 0.88 electrons, and the two across it 0.75 each on average. These counts move charge from anions to cations, so they compare only between sites with like neighbours, and to about 0.03 electron. In our tests an imbalance of under 0.2 electron followed the gradient poorly. In a few test crystals an s electron was worth about −19 mm/s of shift, and a p electron +1.", "The remaining notes are on the crystal's structure and ground state.", "The ground state's band edges weren't searched for again with spin–orbit coupling, so its gap with that may be too wide.", "Spin–orbit coupling narrows the gap in r²SCAN+rVV10 little, if at all. In our tests on such compounds of Pb, Bi or Po, that gap was typically 20 to 30% narrower than HSE06's, which may itself be too wide."]}, "run_times": {"this_property": ["r²SCAN+rVV10 single point with electric field gradients (36 atoms, 40 k-points): 32 s on 16 vCPUs (AMD EPYC).", "r²SCAN+rVV10 single point (36 atoms, 40 k-points): 38 s on 16 vCPUs (AMD EPYC).", "Together these used 19 vCPU-minutes."]}}